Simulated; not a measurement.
{"formula": "BaSrCa4", "space_group": "P2/m", "property": "relaxed structure and formation energy", "method": {"name": "r²SCAN", "program": "dft", "known_error": "On alloys and other crystals with few anions or none in our tests, it missed measured formation enthalpies by 0.05 eV per atom and volumes by 1.5% on average. Its competing phases and elements may have used any of our builds. Put on one zero, their energies agreed within 0.13 meV per atom in nine of ten, but about one magnetic run in fifty ended in another state."}, "notes": ["A learned potential took the relaxation's first steps, and DFT finished it. No distortion of lower symmetry was looked for, except any that an order of spins or orbitals brings, so the crystal may be unstable against one.", "The hull is built from a list of measured and predicted phases of these elements, in the same method. Most of those were relaxed by a learned potential and then loosely by DFT, which in a few left the potential's cell as it was.", "The states at the Fermi level are averaged over about 0.1 eV.", "A label such as Ca1 counts that element's sites, in the structure's order.", "The formation energy is relative to bcc Ba, fcc Sr (ferromagnetic in r²SCAN, unlike the real metal; the moments lower that metal by about 8 meV per Sr atom) and fcc Ca."], "caution": "Some of these results are doubtful; see the notes after them.", "values": {"formation_energy_eV_per_atom": 0.027, "energy_above_hull_meV_per_atom": 41, "cohesive_energy_eV_per_atom": 2.0, "band_gap_eV": 0.0, "states_at_fermi_level_per_eV_per_atom": 0.83, "unenhanced_sommerfeld_coefficient_mJ_per_K2_per_mol_of_atoms": 1.97, "density_g_per_cm3": 2.19, "volume_Å3_per_atom": 48.7, "magnetic_order": "antiferromagnetic", "kind_of_order_is_decided_in_this_method": true, "net_moment_μB_per_formula_unit": 0.0, "dimensions_of_bonding": 3, "is_polar": false, "nearest_neighbours_Å": {"Ca–Ca": 3.9, "Ba–Ba": 3.97, "Sr–Ca": 3.97}, "neighbours": {"Ba": "2 Ba at 3.97 Å and 10 Ca (2 at 4.01, 4 at 4.10 and 4 at 4.49 Å)", "Sr": "12 Ca (6 at 3.97 to 3.98 and 6 at 4.52 to 4.55 Å) and 2 Sr at 3.97 Å", "Ca1": "5 Ca (1 at 3.90, 2 at 3.93 and 2 at 3.97 Å), 4 Sr (2 at 3.98 and 2 at 4.55 Å) and 1 Ba at 4.01 Å", "Ca2": "5 Ca (2 at 3.93, 2 at 3.97 and 1 at 4.01 Å), 2 Sr at 3.97 and 4.52 Å and 4 Ba (2 at 4.10 and 2 at 4.49 Å)"}, "lowest_mixture_of_other_formulas": [{"formula": "Ca", "share_of_atoms": 0.596}, {"formula": "Sr2Ca", "space_group": "P-3m1", "share_of_atoms": 0.211, "formation_energy_eV_per_atom": -0.01, "structure_is_from": "our own calculations"}, {"formula": "Ba13Sr2", "space_group": "P-1", "share_of_atoms": 0.192, "formation_energy_eV_per_atom": -0.022, "structure_is_from": "Alexandria"}], "energy_above_that_mixture_meV_per_atom": 33}, "structure": {"cell": {"a": 3.969, "b": 6.485, "c": 11.357, "beta": 88.33}, "sites": [["Ba", "1a", 0, 0, 0], ["Sr", "1f", 0, 0.5, 0.5], ["Ca", "2m", 0.332, 0, 0.6629], ["Ca", "2n", 0.3798, 0.5, 0.1729]], "relaxed_in": "r²SCAN", "before_relaxation": {"source": "a calculated one from the Alexandria database", "space_group": "P2/m", "cell": {"a": 3.916, "b": 6.45, "c": 11.103, "beta": 90.51}, "sites": [["Ba", "1a", 0, 0, 0], ["Sr", "1f", 0, 0.5, 0.5], ["Ca", "2m", 0.3426, 0, 0.6638], ["Ca", "2n", 0.3571, 0.5, 0.1696]]}}, "notes_on_the_results": {"notes": ["The crystal lies 41 meV per atom above another structure of this formula, one from Alexandria in space group F-43m. That structure has a formation energy of −0.014 eV per atom and 51.5 Å³ per atom, and is listed with 6 atoms in its primitive cell. On its own mesh of k-points, that structure's gap is zero in r²SCAN.", "Only some starts reach its moments, and DFT often gives such a metal moments that the real one lacks, so this one's may not be real."]}, "run_times": {"relaxation_and_ground_state": ["The learned potential PET-MAD, first guess at the structure, which DFT may not use (6 atoms): 11 s on 4 vCPUs (AMD EPYC).", "r²SCAN single point, 9 runs (6 atoms): from 9 s (112 k-points, light settings) to 96 s (112 k-points, spin-polarised, light settings) on 4 vCPUs (Intel Xeon), summing to 8.7 min.", "r²SCAN single point, 12 runs (12 atoms, spin-polarised, light settings): from 6 s (64 k-points) to 38 s (56 k-points) on 16 vCPUs (Intel Xeon), summing to 4.2 min.", "r²SCAN relaxation, 5 runs: from 24 s (6 atoms, 150 k-points, 6 steps) to 3.6 min (12 atoms, 80 k-points, spin-polarised, 5 steps) on 16 vCPUs (Intel Xeon), summing to 8.3 min.", "r²SCAN single point with band energies (12 atoms, 180 k-points, bands at 120 k-points, spin-polarised): 1.7 min on 16 vCPUs (Intel Xeon).", "Together these used 4.4 vCPU-hours."]}}